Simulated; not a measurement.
{"reaction": "Mo(NtBu)2(StBu)2 → Mo(NtBu)2(SH)(StBu) + Me2C=CH2", "what": "Loss of an alkene from StBu in bis(tert-butanethiolato)bis(tert-butylimido)molybdenum, in the gas", "ligands": {"NtBu": "tert-butylimido", "StBu": "tert-butanethiolato", "SH": "sulfanyl"}, "about": "Each species is calculated as one uncharged molecule in vacuum, in its lowest form found, whatever its form in a real solid, liquid or vapour. Molecules are chosen to fill series, and some have never been made.", "series": ["Loss of an alkene from X in Mo(NtBu)2X2, in the gas"], "method": {"program": "The DFT code, in Gaussian basis sets, with all electrons and scalar relativity (X2C).", "structures": "Shapes, conformers and spins were searched with the learned potential OrbMol-v2. The lowest few of each spin were then relaxed in PBE0-D3(BJ), which also gave the harmonic vibrations. That used x2c-TZVPPall on C and H, and the energies' basis on other atoms.", "energies": "Single points on those structures, each with a search for lower electronic states, in x2c-TZVPPall (quadruple zeta from K on) with added diffuse functions, and with no counterpoise correction. Open shells are unrestricted, and so is a singlet where that lowers it. Each species has the spin that is lowest in ωB97M-V, which is the main method. ωB97M(2) is a double hybrid.", "thermal_terms": "An ideal gas at 1 bar, of rigid rotors with PBE0-D3(BJ)'s unscaled harmonic vibrations. The entropy of modes under about 100 cm⁻¹ is damped by Grimme's formula. Only one conformer counts, so entropies and free energies of floppy molecules are rough. All the methods share these terms, and the spin–orbit shift.", "charges_and_bond_orders": "Intrinsic charges and spin populations come from the DFT code's own form of intrinsic atomic orbitals, and bond orders are Wiberg–Mayer indices in similar orbitals.", "spin_orbit_coupling": "Its shift is that of self-consistent two-component PBE0, in a triple-zeta basis with spin–orbit core potentials on heavy atoms. A light degenerate radical has its first-order lowering instead, and a free F, Cl or Br atom has its hydride's shift plus that lowering (an atom's from the DFT code's built-in PBE atom)."}, "check_against_measurements": "This kind of step is unchecked, as the check had no such case. On 16 measured enthalpies of reductive elimination (of H2, CH4, SiH4 or a halogen, mostly from groups 13 and 14), ωB97M-V is off by a mean of 11 kJ/mol (3.7%), and passes the marks that were set beforehand.", "check_of_the_search": "Of 139 random reactions that were searched again, with 2.5 times the effort and other random starts, 0 of 263 species and 2 of 32 saddles came out over 4 kJ/mol lower. The largest fall in a barrier was 41 kJ/mol (13%). The reaction enthalpies moved by a mean of 0.1 kJ/mol (0.04%). That leaves out 1 whose repeat hadn't ended.", "products_less_reactants": {"enthalpy_at_298_K_kJ_per_mol": {"ωB97M-V": 79.9, "PBE0-D3(BJ)": 89.3, "r²SCAN-D4": 80.3, "ωB97M(2)": 85.8}, "agreement": "The 4 values agree on its sign. They span 9 kJ/mol, or 12% of ωB97M-V's.", "its_parts_kJ_per_mol": {"ωB97M-V electronic energy": 94.9, "spin–orbit shift": 0.0, "PBE0-D3(BJ) zero-point energy": -16.9, "heating to 298 K": 1.9}, "PBE0-D3(BJ)_entropy_at_298_K_J_per_mol_K": 203, "ωB97M-V_Gibbs_energy_at_1_bar_kJ_per_mol": {"298 K": 19, "500 K": -24, "700 K": -67}, "D3(BJ)_dispersion's_part_of_PBE0's_value_kJ_per_mol": 29.0}, "barrier": {"path": "One step, in the reactant's spin, in which a hydrogen moves from the alkyl group's second carbon to the ligand's donor atom, whose bond to that group breaks. No other mechanism was searched, and one may be faster.", "search": "It's the lowest found in 48 tries with the learned potential OrbMol-v2, refined in ωB97M-V. It was followed downhill to both sides in ωB97M-V too.", "check_against_measurements": "This kind of step is unchecked, as the check had no such case. A check on 9 measured activation energies (of β-hydride elimination from alkyls of B, Al and Ga, and of the decay of SiH4, Si2H6 and GeH4) missed its marks, as only 5 gave a saddle in PBE0. With ωB97M-V added for such saddles, 9 of the same cases give one, and ωB97M-V is off by a mean of 10 kJ/mol (6.3%), and most on Si2H6, whose saddle lies under its products. Its changes between like molecules are 83% off, and too few are clear for a verdict.", "notes": ["PBE0-D3(BJ) gave no saddle here that could be followed down to both sides, so for this barrier the structures and vibrations of the saddle and the reactants are ωB97M-V's."], "from_the_separate_reactants_to_the_saddle_without_tunnelling": {"enthalpy_at_298_K_kJ_per_mol": {"ωB97M-V": 208.6, "PBE0-D3(BJ)": 195.1, "r²SCAN-D4": 175.4, "ωB97M(2)": 217.4}, "agreement": "The 4 values agree on its sign. They span 42 kJ/mol, or 20% of ωB97M-V's.", "its_parts_kJ_per_mol": {"ωB97M-V electronic energy": 225.6, "spin–orbit shift": 0.0, "ωB97M-V zero-point energy": -18.3, "heating to 298 K": 1.3}, "ωB97M-V_entropy_at_298_K_J_per_mol_K": 24, "ωB97M-V_Gibbs_energy_at_1_bar_kJ_per_mol": {"298 K": 201, "500 K": 197, "700 K": 193}, "D3(BJ)_dispersion's_part_of_PBE0's_value_kJ_per_mol": -1.8}, "saddle_in_ωB97M-V_with_PBE0's_charges_and_orders": {"imaginary_wavenumber_cm⁻¹": 259, "breaking": [{"bond": "C–H", "length_Å": 1.155, "order": 0.69}, {"bond": "S–C", "length_Å": 3.339, "order": 0.09}], "forming": [{"bond": "S–H", "length_Å": 2.212, "order": 0.14}], "moving_hydrogen's_intrinsic_charge_e": 0.24, "centre's_intrinsic_charge_e": 1.12, "atoms_Å": "Mo 0.000 0.000 0.000; C 1.697 0.321 -3.516; C 1.419 1.331 -2.401; C 0.216 2.200 -2.766; C 2.646 2.216 -2.168; N 1.165 0.600 -1.177; H 0.828 -0.321 -3.665; H 2.545 -0.313 -3.252; H 1.922 0.834 -4.452; H 0.411 2.761 -3.682; H -0.003 2.901 -1.960; H -0.664 1.575 -2.918; H 2.863 2.810 -3.057; H 2.470 2.891 -1.330; H 3.522 1.606 -1.944; C -3.484 1.640 -1.250; C -2.981 0.220 -0.987; C -3.865 -0.482 0.046; C -2.958 -0.589 -2.286; N -1.634 0.275 -0.471; H -3.480 2.224 -0.329; H -2.845 2.143 -1.975; H -4.503 1.615 -1.639; H -4.886 -0.576 -0.326; H -3.887 0.085 0.978; H -3.471 -1.476 0.257; H -2.564 -1.587 -2.097; H -3.966 -0.676 -2.695; H -2.324 -0.102 -3.028; C 2.818 -1.480 2.477; C 3.509 -1.452 1.231; C 3.719 -0.218 0.516; C 3.895 -2.723 0.593; S 0.353 -2.163 0.404; H 2.808 -0.555 3.041; H 1.770 -1.590 2.003; H 2.956 -2.388 3.059; H 4.545 -0.273 -0.191; H 3.741 0.669 1.144; H 2.791 -0.113 -0.125; H 3.890 -2.646 -0.492; H 4.924 -2.929 0.915; H 3.263 -3.544 0.923; C -0.184 1.865 4.395; C -0.770 1.291 3.106; C -1.218 -0.147 3.334; C -1.943 2.146 2.641; S 0.584 1.390 1.848; H 0.172 2.884 4.243; H 0.652 1.259 4.747; H -0.950 1.879 5.174; H -0.380 -0.781 3.626; H -1.660 -0.578 2.434; H -1.968 -0.176 4.129; H -2.749 2.107 3.379; H -1.640 3.184 2.511; H -2.325 1.780 1.689"}}, "rates": {"method": "Transition-state theory for this one path, with no tunnelling or recrossing. It's capped where the step or its reverse would outrun the collisions of hard spheres 5 Å across. It's the forward rate alone, in the high-pressure limit, so a small molecule at a reactor's pressure can be far slower, and a surface far faster. The rates aren't checked against measurements, and an error of 10 kJ/mol changes one 8-fold at 300 °C. The methods share their entropies, whose error can be tenfold too, and isn't in the spread.", "200 °C": {"log10_of_the_rate_per_s": {"ωB97M-V": -8.8, "PBE0-D3(BJ)": -7.3, "r²SCAN-D4": -5.2, "ωB97M(2)": -9.8}, "spread_across_methods_in_powers_of_ten": 4.6, "in_ωB97M-V": {"set_by": "the saddle", "ΔH_kJ_per_mol": 209, "log10_of_the_prefactor_of_exp(−ΔH/RT)_per_s": 14.2}}, "300 °C": {"log10_of_the_rate_per_s": {"ωB97M-V": -4.8, "PBE0-D3(BJ)": -3.5, "r²SCAN-D4": -1.7, "ωB97M(2)": -5.6}, "spread_across_methods_in_powers_of_ten": 3.8, "in_ωB97M-V": {"set_by": "the saddle", "ΔH_kJ_per_mol": 209, "log10_of_the_prefactor_of_exp(−ΔH/RT)_per_s": 14.2}}, "400 °C": {"log10_of_the_rate_per_s": {"ωB97M-V": -1.9, "PBE0-D3(BJ)": -0.9, "r²SCAN-D4": 0.7, "ωB97M(2)": -2.6}, "spread_across_methods_in_powers_of_ten": 3.3, "in_ωB97M-V": {"set_by": "the saddle", "ΔH_kJ_per_mol": 208, "log10_of_the_prefactor_of_exp(−ΔH/RT)_per_s": 14.3}}}, "species": [{"species": "Mo(NtBu)2(StBu)2", "name": "bis(tert-butanethiolato)bis(tert-butylimido)molybdenum", "formula": "C16H36MoN2S2", "spin": "singlet", "starts_relaxed": {"by the learned potential": 48, "by DFT, until clearly higher": 2}, "in_PBE0-D3(BJ)": {"bonds_to_the_centre": [{"ligand": "NtBu", "count": 2, "distances_Å": {"Mo–N": 1.728}, "bond_order": 1.85, "relaxed_force_constant_N_per_m": 673, "ligand's_intrinsic_charge_e": -0.3}, {"ligand": "StBu", "count": 2, "distances_Å": {"Mo–S": 2.333}, "bond_order": 0.9, "relaxed_force_constant_N_per_m": 207, "ligand's_intrinsic_charge_e": -0.27}], "angles_degrees": {"N–Mo–N": [114], "N–Mo–S": [102, 111], "S–Mo–S": [118]}, "centre's_charge_e": {"intrinsic": 1.13, "Bader": 2.03}, "dipole_moment_D": 1.69, "highest_filled_level_eV": -6.13, "orbital_gap_eV": 4.66, "zero_point_energy_kJ_per_mol": 1315.7, "entropy_at_298_K_J_per_mol_K": 770, "strongest_harmonic_infrared_bands_[cm⁻¹,km/mol]": [[1186, 176], [1267, 291], [1318, 149], [3045, 198], [3135, 155]], "atoms_Å": "Mo 0.000 0.000 0.000; C 2.840 1.646 -2.420; C 1.319 1.497 -2.400; C 0.844 0.729 -3.630; C 0.663 2.876 -2.342; N 0.953 0.775 -1.215; H 3.325 0.670 -2.459; H 3.181 2.163 -1.522; H 3.152 2.222 -3.293; H 1.146 1.249 -4.542; H -0.243 0.640 -3.626; H 1.271 -0.275 -3.644; H 0.944 3.466 -3.217; H -0.423 2.781 -2.317; H 0.978 3.408 -1.444; C -2.653 -1.278 -2.353; C -2.859 -0.267 -1.226; C -3.157 1.117 -1.796; C -3.999 -0.725 -0.317; N -1.657 -0.211 -0.444; H -1.835 -0.966 -3.001; H -2.406 -2.258 -1.942; H -3.562 -1.368 -2.951; H -4.088 1.100 -2.364; H -2.352 1.436 -2.459; H -3.251 1.850 -0.993; H -4.157 -0.015 0.495; H -4.926 -0.810 -0.888; H -3.768 -1.698 0.118; C 3.157 -1.106 1.002; C 2.532 -2.276 0.260; C 2.967 -2.289 -1.195; C 2.905 -3.587 0.939; S 0.682 -2.207 0.327; H 4.245 -1.224 1.021; H 2.934 -0.158 0.509; H 2.797 -1.050 2.029; H 2.540 -3.143 -1.724; H 4.058 -2.354 -1.257; H 2.646 -1.377 -1.698; H 2.440 -4.437 0.436; H 3.990 -3.720 0.905; H 2.590 -3.592 1.983; C -0.690 1.800 4.298; C -1.154 1.164 2.994; C -1.384 -0.325 3.190; C -2.417 1.845 2.493; S 0.214 1.486 1.787; H -0.492 2.866 4.169; H 0.221 1.324 4.664; H -1.468 1.685 5.058; H -0.465 -0.832 3.485; H -1.755 -0.793 2.277; H -2.132 -0.480 3.974; H -3.233 1.687 3.206; H -2.264 2.918 2.377; H -2.717 1.433 1.530"}}, {"species": "Mo(NtBu)2(SH)(StBu)", "name": "(tert-butanethiolato)bis(tert-butylimido)(sulfanyl)molybdenum", "formula": "C12H28MoN2S2", "spin": "singlet", "starts_relaxed": {"by the learned potential": 48, "by DFT, until clearly higher": 2}, "in_PBE0-D3(BJ)": {"bonds_to_the_centre": [{"ligand": "NtBu", "count": 2, "distances_Å": {"Mo–N": 1.721}, "bond_order": 1.9, "relaxed_force_constant_N_per_m": 687, "ligand's_intrinsic_charge_e": -0.27}, {"ligand": "SH", "count": 1, "distances_Å": {"Mo–S": 2.358}, "bond_order": 0.86, "relaxed_force_constant_N_per_m": 200, "ligand's_intrinsic_charge_e": -0.32}, {"ligand": "StBu", "count": 1, "distances_Å": {"Mo–S": 2.327}, "bond_order": 0.92, "relaxed_force_constant_N_per_m": 211, "ligand's_intrinsic_charge_e": -0.26}], "angles_degrees": {"N–Mo–N": [113], "N–Mo–S": [101, 104, 109, 111], "S–Mo–S": [118]}, "centre's_charge_e": {"intrinsic": 1.15, "Bader": 2.04}, "dipole_moment_D": 2.63, "highest_filled_level_eV": -6.37, "orbital_gap_eV": 4.74, "zero_point_energy_kJ_per_mol": 1015.6, "entropy_at_298_K_J_per_mol_K": 683, "strongest_harmonic_infrared_bands_[cm⁻¹,km/mol]": [[1267, 294], [1321, 142], [3047, 123], [3136, 135], [3141, 108]], "atoms_Å": "Mo 0.000 0.000 0.000; C 3.594 -1.778 0.479; C 2.147 -2.246 0.331; C 1.720 -3.055 1.555; C 1.988 -3.074 -0.941; N 1.314 -1.081 0.257; H 3.705 -1.167 1.376; H 4.264 -2.637 0.556; H 3.891 -1.182 -0.384; H 0.684 -3.379 1.454; H 1.802 -2.450 2.458; H 2.355 -3.937 1.663; H 2.233 -2.475 -1.819; H 0.963 -3.430 -1.040; H 2.653 -3.940 -0.912; C -1.553 -2.118 -2.713; C -2.185 -1.748 -1.373; C -2.266 -2.969 -0.460; C -3.577 -1.161 -1.599; N -1.371 -0.746 -0.743; H -2.165 -2.863 -3.226; H -0.553 -2.528 -2.565; H -1.469 -1.236 -3.349; H -2.896 -3.738 -0.912; H -1.272 -3.387 -0.293; H -2.688 -2.697 0.508; H -3.516 -0.269 -2.223; H -4.041 -0.885 -0.651; H -4.218 -1.891 -2.097; S 0.638 1.660 -1.549; H 1.870 1.838 -1.041; C -2.435 2.261 0.988; C -2.189 1.388 2.207; C -2.236 2.230 3.475; C -3.205 0.261 2.279; S -0.488 0.652 2.179; H -2.446 1.668 0.071; H -1.669 3.031 0.890; H -3.409 2.751 1.079; H -3.231 2.672 3.582; H -1.504 3.037 3.438; H -2.035 1.624 4.360; H -3.046 -0.356 3.165; H -4.217 0.675 2.324; H -3.133 -0.376 1.398"}}, {"species": "Me2C=CH2", "name": "isobutene", "formula": "C4H8", "smiles": "C=C(C)C", "spin": "singlet"}], "run_times": ["search over shapes, conformers and spins, with the learned potential OrbMol-v2, 3 runs (12 to 57 atoms): 18 to 1,208 s each on 4 vCPUs (AMD EPYC, Intel Xeon).", "PBE0-D3(BJ) relaxations and vibrations, in the DFT code (57 atoms): 1,027 s on 32 vCPUs (AMD EPYC).", "single points in four functionals, with PBE0's charges and bond orders, in the DFT code, 3 runs (57 atoms): 518 to 554 s each on 32 vCPUs (AMD EPYC).", "PBE0-D3(BJ) relaxations and vibrations, in the DFT code (45 atoms): 987 s on 16 vCPUs (AMD EPYC).", "single points in four functionals, with PBE0's charges and bond orders, in the DFT code (45 atoms): 440 s on 16 vCPUs (AMD EPYC).", "PBE0-D3(BJ) relaxations and vibrations, in the DFT code (12 atoms): 16 s on 4 vCPUs (AMD EPYC).", "single points in four functionals, with PBE0's charges and bond orders, in the DFT code (12 atoms): 53 s on 4 vCPUs (AMD EPYC).", "PBE0 single points without and with spin–orbit coupling, in the DFT code, 4 runs (45 to 57 atoms): 49 to 153 s each on 16 vCPUs (AMD EPYC).", "PBE0 single points without and with spin–orbit coupling, in the DFT code (12 atoms): 4 s on 4 vCPUs (AMD EPYC).", "search for the saddle point, with the learned potential OrbMol-v2 (57 atoms): 3,887 s on 4 vCPUs (AMD EPYC).", "PBE0-D3(BJ) saddle search and vibrations, in the DFT code (57 atoms): 4,335 s on 32 vCPUs (AMD EPYC).", "ωB97M-V saddle search, relaxations and vibrations, in the DFT code (57 atoms): 331 s on one H200."]}